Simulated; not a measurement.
{"formula": "Ti(PO4)F", "space_group": "C2/c", "property": "large polarons", "method": {"name": "r²SCAN, by Fröhlich's model and Feynman's solution of it, from the band masses, the Born charges and the vibrations at Γ", "program": "dft", "known_error": "In our tests on six simple semiconductors and halides, the electrons' coupling lay within 20% of the value that follows from measurements in five (listed by Devreese, arXiv:cond-mat/0004497) and was half of it in CuCl (whose measured phonon we took from memory), and holes, edges of d or f bands and compounds of Pb, Bi or Po weren't tested."}, "notes": ["Masses are in electron masses, at the polar phonons' energy from each band edge, and α is the Fröhlich coupling. The model leaves out short-range forces, which can trap a carrier whatever its α.", "Here k is in the reciprocal vectors of the cell that is given.", "The remaining notes are on the crystal's structure and ground state.", "In a wide-gap oxide of Ti, V, Nb, Ta, Mo or W, the gap in r²SCAN is typically 0 to 15% below the measured edge of absorption, by our tests."], "values": {"electron_frohlich_coupling": 4.31, "electron_polaron_binding_meV": 411, "electron_polaron_mass_m_e": null, "hole_frohlich_coupling": 6.45, "hole_polaron_binding_meV": null, "hole_polaron_mass_m_e": null, "mean_longitudinal_polar_phonon_meV": 89}, "structure": {"cell": {"a": 7.334, "b": 7.123, "c": 7.317, "beta": 118.73}, "sites": [["Ti", "4c", 0.25, 0.25, 0], ["P", "4e", 0, 0.1286, 0.25], ["O", "8f", 0.1034, 0.2538, 0.1567], ["O", "8f", 0.1644, -0.0027, 0.9199], ["F", "4e", 0, 0.6685, 0.25]], "relaxed_in": "r²SCAN", "starting_structure": "a calculated one from the Materials Project"}, "ground_state": {"method": "r²SCAN", "program": "dft", "energy_above_hull_meV_per_atom": 0, "magnetic_order": "none"}, "notes_on_the_results": {"notes": ["ε∞ is 3.77 and ε₀ is 16.4, and 1/ε∞ − 1/ε₀, as a mean over directions, is 0.204. The longitudinal polar modes that screen most lie between 52 and 148 meV.", "Electrons, at the zone-boundary point k = (0.5, 0.5, −0.5): the conductivity mass is 3.2, and α uses ⟨√m⟩² = 2.8. Summed over the polar modes, α is 4.31, and with a mean phonon of 89 meV the length √(ħ/2mω) is 3.9 Å. The polaron is bound by 411 meV, and its mass is 11. With the band's anisotropy, the coupling adds to the polaron's mass, to first order, as α = 5.06 would in a round band. By direction and band, the masses run from about 1.6 to 9.4 or more, so one mass stands for them only roughly. So heavy a carrier, with so short a length, may really be a small polaron, which this model doesn't describe. Many carriers would lie further from the edge than the band was followed, so the conductivity mass and the polaron's mass are rough. The band is no ellipsoid, and by a rough estimate its warping could change the polaron's mass by over a fifth. So the polaron's mass counts as no value.", "Holes, at Γ: the conductivity mass is 6.8, and α uses ⟨√m⟩² = 6.1. Summed over the polar modes, α is 6.45, and with a mean phonon of 89 meV the length √(ħ/2mω) is 2.7 Å. The polaron is bound by 651 meV, and its mass is 64. By direction and band, the masses run from about 2.8 to 14 or more, so one mass stands for them only roughly. The polaron's binding and mass count as no value, since so strongly coupled a carrier may well trap itself and hop, which a large polaron's model doesn't describe. Many carriers would lie further from the edge than the band was followed, so the conductivity mass and the polaron's mass are rough. Another valley at the zone-boundary point k = (0.5, 0.5, 0), 0.05 eV further from the gap, is left out.", "Each band within 0.12 eV of an edge is calculated out to 0.4 Å⁻¹ from it, and interpolated smoothly between the calculated directions. The conductivity mass is from the carriers' mean squared speed in those bands, by Boltzmann's weights. Their kT is set to two fifths of the phonons' energy, so that a parabolic band's current would be carried at that energy.", "For the coupling and the range of masses, a band is taken as a parabola in each direction, which understates α and the polaron's mass where it flattens further out. Where it doesn't reach the phonons' energy, the parabola is fitted where it comes nearest to that, and is rough. In the coupling, a split-off band counts by its Boltzmann factor at 300 K, or is left out if it's over 0.04 eV away and flat in some direction. A polaron's mass is the conductivity mass times the factor that Feynman's whole solution gives for the ellipsoid that best fits its band."]}, "run_times": {"this_property": ["r²SCAN DFPT Γ-point phonons, permittivity and Born charges with their ground state (14 atoms, 60 k-points, further k-points of its own for the field's response): 29 s on 16 vCPUs (AMD EPYC).", "r²SCAN single point with band energies, 2 runs (14 atoms, 60 k-points): 7 s (bands at 189 k-points) and 7 s (bands at 105 k-points) on 16 vCPUs (AMD EPYC).", "r²SCAN single point with band energies, 6 runs (14 atoms, 60 k-points): from 6 s (bands at 6 k-points) to 14 s (bands at 25 k-points) on 4 vCPUs, summing to 56 s.", "r²SCAN single point with band energies, 5 runs (14 atoms, 60 k-points, bands at 17 k-points): 6 to 21 s each on 4 vCPUs (Intel Xeon), summing to 63 s.", "Together these used 19 vCPU-minutes."]}}